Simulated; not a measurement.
{"formula": "NH4CmP4O12", "space_group": "C2/c", "property": "relaxed structure and formation energy", "method": {"name": "r²SCAN", "program": "dft", "known_error": "On compounds of Pa to Cm in our tests, with or without rVV10, it missed over 50 measured formation enthalpies by 0.07 to 0.08 eV per atom and 147 volumes by 2.2% on average."}, "notes": ["DFT took every step of the relaxation. No distortion of lower symmetry was looked for, except any that an order of spins or orbitals brings, so the crystal may be unstable against one.", "The values with spin–orbit coupling rest on a further run, with no atom moved and the spins started along c. All the others leave it out. With Pa to Cm we haven't tested the coupling's effect on the formation energy against measurement, and it can differ much between functionals and between programs.", "The hull is built from a list of measured and predicted phases of these elements, in the same method. Most of those were relaxed by a learned potential and then loosely by DFT, which in a few left the potential's cell as it was.", "In our tests the cohesive energies of Th to Cm missed by up to 1 eV per atom.", "The density takes Cm's mass number as 247.", "A label such as H1 counts that element's sites, in the structure's order.", "Our list of phases has no other structure of this formula, so none was compared.", "Nearly all the compounds of Cm from which the hull is built are copies of like elements' compounds, so a missing competing phase is likelier than usual.", "Curium has no stable isotope, so this crystal is radioactive.", "The gap in r²SCAN is typically 20 to 30% too narrow, by our tests.", "With spin–orbit coupling a gap in r²SCAN is usually too narrow, so it needn't be nearer the real one than the gap without.", "r²SCAN can choose the wrong magnetic order, or give one to a crystal that really has none."], "caution": "Some of these results are doubtful; see the notes after them.", "structure": {"cell": {"a": 7.9, "b": 12.558, "c": 10.599, "beta": 110}, "sites": [["N", "4e", 0, 0.1798, 0.25], ["H", "8f", 0.0594, 0.1305, 0.331], ["H", "8f", 0.0963, 0.2262, 0.2321], ["Cm", "4e", 0, 0.8798, 0.25], ["P", "8f", 0.0401, 0.3301, 0.999], ["P", "8f", 0.2158, 0.4788, 0.4374], ["O", "8f", 0.0573, 0.2455, 0.5971], ["O", "8f", 0.07, 0.4275, 0.9126], ["O", "8f", 0.0968, 0.3752, 0.4317], ["O", "8f", 0.149, 0.01, 0.4245], ["O", "8f", 0.2069, 0.3013, 0.1123], ["O", "8f", 0.2238, 0.0262, 0.6801]], "relaxed_in": "r²SCAN", "before_relaxation": {"source": "a guess, made by putting other elements into another crystal's structure, with its cell estimated from like compounds, by learned potentials and a fit to DFT's volumes", "space_group": "C2/c", "cell": {"a": 7.943, "b": 12.686, "c": 10.619, "beta": 110.7}, "sites": [["N", "4e", 0, 0.1773, 0.25], ["H", "8f", 0.0648, 0.1278, 0.3299], ["H", "8f", 0.0929, 0.2236, 0.2279], ["Cm", "4e", 0, 0.8786, 0.25], ["P", "8f", 0.0415, 0.3315, 0.9963], ["P", "8f", 0.218, 0.4782, 0.4407], ["O", "8f", 0.0521, 0.2471, 0.6009], ["O", "8f", 0.0734, 0.428, 0.911], ["O", "8f", 0.0988, 0.3766, 0.4397], ["O", "8f", 0.148, 0.007, 0.4201], ["O", "8f", 0.2069, 0.304, 0.1129], ["O", "8f", 0.2203, 0.0319, 0.6747]]}}, "values": {"formation_energy_eV_per_atom": -2.124, "energy_above_hull_meV_per_atom": 0, "cohesive_energy_eV_per_atom": 5.1, "band_gap_eV": 4.87, "gap_is_direct": false, "least_direct_gap_eV": 5.54, "density_g_per_cm3": 3.91, "volume_Å3_per_atom": 11.23, "magnetic_order": "ferromagnetic", "kind_of_order_is_decided_in_this_method": false, "net_moment_μB_per_formula_unit": 7.0, "formation_energy_with_spin_orbit_eV_per_atom": -2.119, "band_gap_with_spin_orbit_eV": 3.93, "dimensions_of_bonding": 3, "is_polar": false, "nearest_neighbours_Å": {"N–H": 1.03, "P–O": 1.48, "Cm–O": 2.41}, "neighbours": {"N": "4 H at 1.03 Å", "H1": "1 N at 1.03 Å, facing 1 O at 1.81 Å (N–H···O 159°)", "H2": "1 N at 1.03 Å, facing 1 O at 2.01 Å (N–H···O 153°)", "Cm": "8 O at 2.41 to 2.48 Å [CmO₈ triangular dodecahedron]", "P1 and P2": "4 O at 1.48 to 1.60 Å", "O1, O4, O5 and O6": "1 P at 1.48 to 1.49 Å and 1 Cm at 2.41 to 2.48 Å", "O2 and O3": "2 P at 1.59 to 1.60 Å (135 to 139° apart)"}, "lowest_mixture_of_other_formulas": [{"formula": "CmP3O9", "space_group": "C222_1", "share_of_atoms": 0.591, "formation_energy_eV_per_atom": -2.666, "structure_is_by_analogy": true}, {"formula": "(NH4)4P4O12", "space_group": "Cmce", "share_of_atoms": 0.409, "formation_energy_eV_per_atom": -1.307, "structure_is_from": "the Materials Project"}], "energy_above_that_mixture_meV_per_atom": -14}, "notes_on_the_results": {"notes": ["The lowest orders that were compared lie within 1 meV per magnetic atom of each other, so in this method the crystal would order only below about 10 K, if at all, unless other pairs of spins couple more strongly.", "Through its 8 O, Cm shares corners with 8 P. Through its 4 O, each P shares corners with 2 Cm and 2 P (P–O–P 135 to 139°). That count leaves out N.", "The formation energy is relative to N₂ molecules, H₂ molecules, antiferromagnetic distorted double hcp Cm, black P (measured enthalpies usually start from red P or else from white P, which lies higher) and O₂ molecules.", "The relaxed crystal is itself among the listed phases, one built by analogy with a form of NH₄GdP₄O₁₂.", "The magnetic order is undecided, since the lowest states are too close to rank with confidence.", "The gap depends on the order: in r²SCAN and on the same k-points, another state, with opposed spins and no net moment, has a gap that is 0.06 eV wider.", "The band gap runs from the top of the valence bands at the zone-boundary point k = (0, 1, 0) in the majority spin to the bottom of the conduction bands at the zone-boundary point k = (0.5, 0.5, 0) in the other. The least direct gap within one spin lies at Γ. Here k is in the reciprocal axes of the conventional cell."]}, "run_times": {"relaxation_and_ground_state": ["r²SCAN single point, 15 runs (spin-polarised): from 17 s (44 atoms, 3×3×3 k-mesh, light settings) to 1.8 min (88 atoms, 12 k-points, light settings) on 16 vCPUs, summing to 11 min.", "r²SCAN relaxation, 3 runs (44 atoms, spin-polarised): from 3.4 min (100 k-points, 2 steps) to 5.2 min (3×3×3 k-mesh, 15 steps) on 16 vCPUs (Intel Xeon), summing to 12 min.", "r²SCAN single point with band energies, 3 runs (44 atoms, spin-polarised): from 57 s (12 k-points, bands at 15 k-points) to 3.3 min (100 k-points, bands at 57 k-points) on 16 vCPUs (Intel Xeon), summing to 6.9 min.", "r²SCAN+SOC single point with band energies, 2 runs (44 atoms, 12 k-points): 2.2 min (bands at 15 k-points) and 21 min (with a search for the band edges over many further k-points) on 16 vCPUs (AMD EPYC).", "Together these used 14 vCPU-hours."]}}